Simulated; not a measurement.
{"step": "CH3CH(CH3)OH* → CH3CH(CH3)O* + H*", "face": "γ-TiAl(110)", "about": "Part of a network of reactions for the thermal atomic layer deposition of TiAl on itself. The slab was cut from the crystal at rev-vdW-DF2's lattice (a = 2.808, c = 4.064 Å), and is 8.4 Å thick, with its lowest 57% of atoms held and Al outermost. Its indices are those of the usual four-atom cell, whose a is √2 times that one. In rev-vdW-DF2 it had the lowest surface energy, by only 1 to 3%, of 8 endings of 5 low-index faces that aren't polar, each in its smallest cell, at chemical potentials midway between those of the film's equilibria with its two neighbouring solids. In rev-vdW-DF2's tests of this slab with Cl, CO and an adatom, a finer k-mesh than the energies' moved an energy of adsorption by up to 0.02 eV (1.3%), a wider cell (where the site was the same) by 0.02 eV (1.4%), and more held layers by 0.09 eV (6.0%), where the percentages are of those energies' mean size. The film is taken to be this form of the crystal, though it may grow in another, or be amorphous. The clean slab has no moment in rev-vdW-DF2, but r²SCAN+rVV10 has a magnetic state that is 5 meV an atom lower, which isn't used.", "method": "Plane-wave PAW DFT in our DFT code. rev-vdW-DF2 made the structures and vibrations, from starts that learned potentials proposed, and r²SCAN+rVV10, optB88-vdW and RPBE are single points on those structures. optB88-vdW is close kin to rev-vdW-DF2, so their agreement shows little, and RPBE has no dispersion, so it binds large fragments too weakly. A star marks what is adsorbed. Each fragment is alone in its cell on a clean face, where a film that grows is crowded and rough. Energies are electronic, with no zero-point energy unless they say so. The slab is Al48Ti36, with its lowest 48 atoms held, in a cell of 1.37 nm² by 27.5 Å, with a dipole correction. Its k-mesh is 2×2 shifted for structures and 3×3 for energies, which are extrapolated from a Gaussian smearing of 0.2 eV. Each energy had a search for lower electronic states. rev-vdW-DF2's also tested for a magnet, and the other methods have spin only where it found one. Wavenumbers are with the slab held still, so by the reduced mass the stretch of a bond to one of its atoms is too low, by up to about half where that atom is much the lighter. Reactants and products are each at their lowest found, and apart, from runs that aren't among those timed here. Free molecules and solids were relaxed in rev-vdW-DF2 too, in cells and meshes of their own, and each method has one cutoff for them and the slab. Atoms count as bonded within 1.22 times the sum of their covalent radii plus 0.1 Å, and hollows of different stacking aren't told apart.", "search": "The learned potential PET-MAD began 18 scans and 40 guesses with the bonds half made, and refined the lowest, which it also tried at 24 other places. Another learned potential climbed from 32 copies of the lowest tops. DFT tried 3 of the lowest paths, and a lower one may exist. Moves between sites and conformers are taken to be faster than the step. One calculator jumped between all these structures, which is the likely cause of any warning on its trajectory's energy.", "known_errors": ["Against 15 barriers of small molecules on Ru, Rh, Ir and NiAl, derived from measurements (three are those of functionals that match molecular beams, one of them RPBE), the mean absolute error was 0.41 eV (46% of the mean size) in rev-vdW-DF2, 0.50 (55%) in r²SCAN+rVV10, 0.35 (39%) in optB88-vdW and 0.16 (18%) in RPBE. On average rev-vdW-DF2 put the 7 from the gas 0.56 eV (77%) too low, the 5 splittings on the surface 0.29 eV (31%) too low and the 3 recombinations 0.28 eV (22%) too high. In rev-vdW-DF2, 29 differences between them of over 0.2 eV (0.87 on average) were 58% off, and 86% had the right sign. So rev-vdW-DF2 missed our pass mark (0.2 eV and 25%, with differences under 50% off and 85% right in sign). RPBE met it. Trends between faces are barely tested. No measured case had a halogen, a precursor or a large ligand, or was on Mo or a silicide.", "A random 162 steps were searched again on PET-MAD alone, about three times as hard and from another seed. In rev-vdW-DF2 its top was over 0.1 eV lower (about 14% of a typical barrier) in 24, and that much higher in 11. Only 10 of the lower ones were converged saddles that lead to the products, and those were at most 0.5 eV lower.", "As a test of the program alone, VASP made r²SCAN+rVV10 single points on the same structures for 1099 steps of smaller fragments without spin. Its barriers differed from our DFT code's by a mean 0.004 eV (0.6% of their mean size), and by at most 0.03."], "outcome": "The top is a saddle that was converged on DFT's forces, with a negative curvature along its mode. DFT relaxations from its two sides gave the structures before and after it. Those could stop at 0.05 eV/Å, so either may be a shelf and no true minimum.", "top_above_the_reactants_eV": {"rev-vdW-DF2": 0.38, "r²SCAN+rVV10": 0.45, "optB88-vdW": 0.38, "RPBE": 0.57, "range": "0.19 eV, 43% of their mean size (0.07 eV without RPBE)"}, "top_above_the_free_molecule_eV": {"rev-vdW-DF2": -0.47, "r²SCAN+rVV10": -0.48, "optB88-vdW": -0.53, "RPBE": 0.29, "range": "0.82 eV, 185% of their mean size (0.06 eV without RPBE)", "signs": "differ, but only by RPBE's"}, "reaction_energy_eV": {"rev-vdW-DF2": -1.22, "r²SCAN+rVV10": -1.24, "optB88-vdW": -1.29, "RPBE": -0.87, "range": "0.42 eV, 36% of their mean size (0.07 eV without RPBE)", "signs": "agree"}, "rates": {"about": "By transition-state theory, at kT/h over the highest in free energy of the top and the two sides, with no tunnelling, diffusion or count of equivalent paths. Where two fragments meet, a constant is per site, and is to be multiplied by both coverages. The adsorbate's atoms vibrate harmonically on a rigid slab, with imaginary modes and those under 50 cm⁻¹ raised to that, which understates the entropy of what is loosely bound.", "°C": [200, 300, 400], "forward": {"rev-vdW-DF2_zero_point_change_to_the_top_eV": -0.2, "rev-vdW-DF2_prefactor_over_the_top_at_300_°C_per_s": "4.3e+12", "log10_rate_constant_per_s": {"rev-vdW-DF2": [10.6, 11.0, 11.3], "r²SCAN+rVV10": [9.9, 10.4, 10.8], "optB88-vdW": [10.7, 11.1, 11.4], "RPBE": [8.6, 9.4, 9.9], "range": [2.1, 1.7, 1.5], "range_without_RPBE": [0.8, 0.7, 0.6]}}, "backward": {"rev-vdW-DF2_zero_point_change_to_the_top_eV": -0.08, "rev-vdW-DF2_prefactor_over_the_top_at_300_°C_per_s": "2.2e+13", "log10_rate_constant_per_s": {"rev-vdW-DF2": [-3.0, -0.1, 2.0], "r²SCAN+rVV10": [-4.0, -0.9, 1.3], "optB88-vdW": [-3.7, -0.6, 1.5], "RPBE": [-1.3, 1.3, 3.2], "range": [2.7, 2.2, 1.9], "range_without_RPBE": [1.0, 0.8, 0.7]}}, "from_the_gas": {"about": "Of an ideal gas that is trapped at every collision, and then either leaves or takes this step, on 15 sites a nm².", "collisions_per_site_and_s_at_10_Pa": [10000.0, 9500.0, 8700.0], "log10_chance_per_collision": {"rev-vdW-DF2": [0.0, 0.0, -0.1], "r²SCAN+rVV10": [0.0, 0.0, -0.1], "optB88-vdW": [0.0, 0.0, 0.0], "RPBE": [-5.6, -5.2, -4.9], "range": [5.6, 5.2, 4.9], "range_without_RPBE": [0.0, 0.0, 0.1]}}}, "in_rev-vdW-DF2": {"apart": {"CH3CH(CH3)OH*": "O to 1 Al", "CH3CH(CH3)O*": "O to 2 Al", "H*": "H to 1 Al and 2 Ti"}, "along_the_path": {"before": {"eV_against_the_top_on_the_structures_mesh": -0.38, "parting_O11–H12_Å": 0.99, "bonded": "O to 1 Al"}, "top": {"eV_against_the_top_on_the_structures_mesh": 0.0, "parting_O11–H12_Å": 1.31, "bonded": "O to 1 Al"}, "after": {"eV_against_the_top_on_the_structures_mesh": -1.28, "parting_O11–H12_Å": 2.76, "bonded": "O to 1 Al; H to 1 Al and 2 Ti"}}, "at_the_top": {"bonds_to_the_slab_Å": {"O11–Al(s)": [1.87]}, "own_bonds_Å": {"C1–C5": 1.52, "C5–C7": 1.52, "C5–O11": 1.45}, "bader_charge_e": -0.79, "bader_charges_e": {"C1": 0.03, "C5": 0.46, "C7": 0.02, "O11": -1.24}, "work_function_eV": {"clean": 4.29, "with_it": 3.92}, "largest_move_of_a_slab_atom_Å": 0.22, "wavenumbers_cm-1": "1275i 34 44 55 141 144 224 234 271 385 455 527 748 803 901 904 921 979 1092 1135 1152 1308 1325 1350 1365 1426 1427 1439 1449 2855 2932 2935 2998 3000 3010 3016", "structure_Å": "C1 0.00 0.00 3.58; H2 0.19 1.03 3.92; H3 -0.93 0.00 2.99; H4 -0.15 -0.65 4.46; C5 1.17 -0.50 2.74; H6 0.94 -1.52 2.36; C7 2.48 -0.51 3.50; H8 2.41 -1.18 4.38; H9 3.30 -0.88 2.87; H10 2.73 0.50 3.85; O11 1.31 0.37 1.59; H12 0.36 0.30 0.69; Al(s) 2.52 0.28 0.16"}}, "notes": ["No barrier was sought between the gas and its adsorbed state."], "run_times": ["a search for a fragment's poses with the learned potential PET-MAD (96 atoms): 1,012 s on 16 vCPUs (Intel Xeon).", "a search for a step's saddles with the learned potential PET-MAD (96 atoms): 1,520 s on 16 vCPUs (AMD EPYC).", "rev-vdW-DF2 search for a saddle and its ends in our DFT code, with the learned potential PET-MAD choosing the steps (96 atoms): 1,876 s on 16 vCPUs (Intel Xeon).", "rev-vdW-DF2 relaxation of a slab in our DFT code (84 atoms): 24 s on 16 vCPUs (AMD EPYC).", "rev-vdW-DF2 single point on a slab in our DFT code, with a search for lower electronic states, 3 runs (84 to 96 atoms): 22 to 427 s each on 16 vCPUs (AMD EPYC).", "r²SCAN+rVV10 single point on a slab in our DFT code, with a search for lower electronic states, 2 runs (84 to 96 atoms): 122 to 169 s each on 16 vCPUs (AMD EPYC).", "optB88-vdW single point on a slab in our DFT code, with a search for lower electronic states, 2 runs (84 to 96 atoms): 37 to 53 s each on 16 vCPUs (AMD EPYC).", "RPBE single point on a slab in our DFT code, with a search for lower electronic states, 2 runs (84 to 96 atoms): 27 to 67 s each on 16 vCPUs (AMD EPYC, Intel Xeon).", "searches for saddles and their ends with a learned potential, and not DFT (96 atoms): 23 s on one shared H100.", "rev-vdW-DF2 force constants of an adsorbate by finite differences in our DFT code, 2 runs (96 atoms): 1,356 to 1,856 s each on 16 vCPUs (Intel Xeon)."]}